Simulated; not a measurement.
{"formula": "Ag4Zn5Ga", "space_group": "P4/mmm", "property": "Bader charges", "method": {"name": "r²SCAN, with Bader's analysis of the density", "program": "our DFT code", "known_error": "In our tests on over 100 crystals, our DFT code's and VASP's mean charges of an element differed by 0.01 e in the median, and by about 0.3 e at most, in perchlorates, where our DFT code's match a calculation with all the electrons."}, "notes": ["Sites are numbered by element in the order of the structure's list, and are given only where an element's atoms differ by 0.05 e or more.", "A Bader charge is not an oxidation state: in a salt it's usually smaller, and in an alloy it also counts how the atoms share the space.", "Our own script averages the atoms' charges, and gives any maximum of the density on a bond between two like atoms of a non-metal or metalloid to those atoms.", "Electrons between the atoms, as in an electride, count as an atom's unless the density has a maximum there."], "values": {"mean_charges_e": {"Ag": -0.24, "Zn": 0.22, "Ga": -0.12}, "charges_of_unlike_sites_e": {"Zn1": 0.26, "Zn2": 0.26, "Zn3": 0.16}, "mean_basin_volumes_Å3": {"Ag": 17.6, "Zn": 13.8, "Ga": 17.2}}, "structure": {"cell": {"a": 2.872, "c": 19.001}, "sites": [["Ag", "2g", 0, 0, 0.0983], ["Ag", "2g", 0, 0, 0.2965], ["Zn", "1c", 0.5, 0.5, 0], ["Zn", "2h", 0.5, 0.5, 0.1969], ["Zn", "2h", 0.5, 0.5, 0.3984], ["Ga", "1b", 0, 0, 0.5]], "relaxed_in": "r²SCAN", "starting_structure": "a calculated one from the Alexandria database"}, "ground_state": {"method": "r²SCAN", "program": "our DFT code", "energy_above_hull_meV_per_atom": 57, "magnetic_order": "none"}, "run_times": {"this_property": ["Our DFT code, r²SCAN single point with Bader charges (10 atoms, 576 k-points): 27 s on 4 vCPUs (AMD EPYC)."]}}